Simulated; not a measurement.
{"formula": "Sn", "space_group": "Fd-3m", "property": "electron–phonon coupling and superconductivity", "method": {"name": "An attempt at harmonic phonons and their coupling to the electrons by linear response in PBEsol, with spin–orbit coupling, and then at the isotropic Eliashberg equations, with an assumed μ* of 0.13, the conventional value (arXiv:cond-mat/9604124), which we take at the phonons' root mean square energy", "program": "dft", "known_error": "In our tests on 11 heavy superconductors it gave 0.4 to 3.4 times the measured transition temperatures, and typically 0.8 times. Those runs had passed the checks that this one failed."}, "notes": ["The second relaxation has no spin–orbit coupling.", "It's in PBEsol since the DFT code's linear response in r²SCAN doesn't take spin–orbit coupling."], "caution": "Some of these results are doubtful; see the notes after them.", "structure": {"origin_choice": 2, "cell": {"a": 6.566}, "sites": [["Sn", "8a", 0.125, 0.125, 0.125]], "relaxed_in": "r²SCAN", "starting_structure": "a measured one from the Crystallography Open Database"}, "values": {"electron_phonon_coupling_lambda": null, "superconducting_temperature_K": null}, "ground_state": {"method": "r²SCAN", "program": "dft", "energy_above_hull_meV_per_atom": 0, "magnetic_order": "none"}, "notes_on_the_results": {"notes": ["No value is given. It is a semimetal or a poor metal, with a plasma energy of 1.4 eV in PBEsol, whose few carriers depend too much on the functional and the mesh.", "The run for the linear response has 3.3 times as many states at the Fermi level as the ground state's, so its coupling could be that of another state. Relaxed again, its volume is 1.2% smaller. The run's numbers follow all the same. They may be far off.", "The DFT code relaxed the crystal again in PBEsol, where its volume is 1.2% smaller. Linear response gave its harmonic phonons and their coupling to the electrons, with spin–orbit coupling, on a mesh that stands for a supercell 14 Å wide. The electrons' smearing of 0.4 eV, with which the phonons were calculated, can hide a weak charge-density wave.", "Coupling: λ = 0.04, with 0.07 states per eV per atom at PBEsol's Fermi level. The phonons that couple have a logarithmic mean of 7.7 meV and a root mean square of 14.8 meV, so λ⟨ω²⟩ = 8 meV². That product goes inversely as the mass of the atoms that move, so it compares the strength of scattering only between crystals of like masses. The highest phonon is 22.9 meV.", "Phonons under 9.8 meV give half of λ. By wavevector, the 2% of the zone that couples most strongly gives half. The three lowest of the 6 branches give 62%.", "Transition: the isotropic Eliashberg equations give none down to 0.1 K with an assumed repulsion of μ* = 0.13, or even 0.10.", "The coupling makes the electrons 1 + λ = 1.04 times as heavy, and with that their heat capacity over the temperature is γ = 0.16 mJ/(mol K²) per formula unit. The bands alone give a plasma energy of E = 1.4 eV and a Fermi speed of v = 0.63 × 10⁶ m/s, in the mean over directions. With no isotropic transition, no gap, penetration depth or coherence length is given.", "With an eighth of the points on the mesh for the Fermi surface, λ comes out 14% higher. The density of states on the mesh for the Fermi surface is 4% below the converged one, so λ is probably about as much too low. The phonons' own mesh wasn't refined. The phonons were calculated directly at none of the wavevectors that would double the primitive cell, so an instability there could be missed. Correcting the interpolated phonons on a finer mesh of k-points moves λ by 31%, so it is rougher than usual.", "The remaining notes are on the crystal's structure and ground state.", "The ground state's bands, in r²SCAN, touch or overlap only slightly, and that functional can close a real gap."]}, "run_times": {"this_property": ["PBEsol single point (2 atoms, 5×5×5 k-mesh): 1 s on 4 vCPUs (AMD EPYC).", "PBEsol relaxation, 2 runs (2 atoms): 6 s (15×15×15 k-mesh, 4 steps) and 12 s (11×11×11 k-mesh, 5 steps) on 4 vCPUs (AMD EPYC).", "PBEsol+SOC DFPT electron–phonon coupling with its ground state, Boltzmann resistivity and Eliashberg equations (2 atoms, 9×9×9 k-mesh, 3×3×3 q-mesh, 26×26×26 fine k- and q-mesh): 4.0 min on 16 vCPUs (AMD EPYC).", "Together these used 66 vCPU-minutes."]}}